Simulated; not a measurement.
{"formula": "MnFe2O4", "space_group": "Fd-3m", "property": "permittivity and refractive index", "units": {}, "notes": ["The starting structure is a measured one from the Crystallography Open Database, with 14 atoms in the primitive cell.", "It is calculated as a normal spinel, with all the Mn on the tetrahedral sites. Real samples are partly inverted.", "The ground states with a U are in r²SCAN+U (U = 1.7 eV on Mn and 2.5 eV on Fe) and PBE+U (U = 3.9 eV on Mn and 3.5 eV on Fe).", "Each ground state has the lowest of a few collinear magnetic orders, which needn't be the real crystal's.", "A method without structure_from relaxed the crystal itself. Its time sums all of its runs on this crystal, with any search of magnetic orders. A method with structure_from starts from that ground state, whose runs its time leaves out, and so does one with relaxed_again_from, which then relaxes the crystal by its own method. Runs on elements and free atoms, which many crystals share, are mostly left out too. Machines differ, so like runs' times can differ severalfold. K-points are counted before symmetry."], "calculated": {"functionals with a Hubbard U": [{"method": "PBE+U", "program": "our DFT code", "structure_from": "PBE+U", "calculation": "the dielectric response", "magnetic_order_of_its_ground_state": "ferrimagnetic", "qualified_as": {"refractive index": "of the electrons alone, at long wavelengths", "birefringence": "of the electrons alone, at long wavelengths; in size"}, "caution": "Some of these results are doubtful; see the notes after them.", "values": {"static permittivity": 20.0, "electronic permittivity": 6.4, "refractive index": 2.53, "birefringence": 0.0}, "vCPU_hours": 0.75, "longest_run": "Our DFT code, PBE+U DFPT Γ-point phonons, permittivity and Born charges with their ground state (14 atoms, 5×5×5 k-mesh, 8×8×8 k-mesh for the field's response in a reduced basis, spin-polarised): 2.8 min on 16 vCPUs (Intel Xeon)", "notes_on_the_results": {"notes": ["In PBE+U, whose gaps are usually too narrow, the least direct gap is only 1.04 eV, so the index and the figures that follow from it may be too large."]}}, {"method": "PBEsol+U", "program": "our DFT code", "relaxed_again_from": "r²SCAN+U", "calculation": "the dielectric response", "magnetic_order_of_its_ground_state": "ferrimagnetic", "qualified_as": {"static permittivity": "on the crystal relaxed again in that, with a U of 3.5 eV on Fe and 3.9 eV on Mn", "electronic permittivity": "on the crystal relaxed again in that, with a U of 3.5 eV on Fe and 3.9 eV on Mn", "refractive index": "of the electrons alone, at long wavelengths, on the crystal relaxed again in that, with a U of 3.5 eV on Fe and 3.9 eV on Mn", "birefringence": "of the electrons alone, at long wavelengths, on the crystal relaxed again in that, with a U of 3.5 eV on Fe and 3.9 eV on Mn; in size"}, "values": {"static permittivity": 19.4, "electronic permittivity": 6.67, "refractive index": 2.58, "birefringence": 0.0}, "vCPU_hours": 2.3, "longest_run": "Our DFT code, PBEsol+U DFPT Γ-point phonons, permittivity and Born charges with their ground state (14 atoms, 5×5×5 k-mesh, 8×8×8 k-mesh for the field's response in a reduced basis, spin-polarised): 8.3 min on 16 vCPUs (Intel Xeon)"}, {"method": "r²SCAN+U, with HSE06's ε∞", "program": "VASP 6.6.1", "structure_from": "r²SCAN+U", "calculation": "the dielectric response", "magnetic_order_of_its_ground_state": "ferrimagnetic", "qualified_as": {"static permittivity": "with our DFT code's ε∞"}, "notes": ["The repeat took the electronic permittivity from our DFT code, so it doesn't test that."], "values": {"static permittivity": 15.9}}, {"method": "r²SCAN+U, with HSE06's ε∞", "program": "our DFT code", "structure_from": "r²SCAN+U", "calculation": "the dielectric response", "magnetic_order_of_its_ground_state": "ferrimagnetic", "values": {"static permittivity": 16.5}, "vCPU_hours": 6.4, "longest_run": "Our DFT code, HSE06 DFPT permittivity and Born charges with their ground state (14 atoms, 4×4×4 k-mesh, 6×6×6 k-mesh for the field's response in a reduced basis, 2×2×2 k-mesh for the exact exchange in that response, spin-polarised): 8.0 min on 32 vCPUs (Intel Xeon)", "time_is_shared_with": ["HSE06"]}], "hybrid functionals": [{"method": "B3LYP", "program": "our DFT code", "structure_from": "B3LYP", "calculation": "the dielectric response", "magnetic_order_of_its_ground_state": "ferrimagnetic", "qualified_as": {"refractive index": "of the electrons alone, at long wavelengths", "birefringence": "of the electrons alone, at long wavelengths; in size"}, "values": {"static permittivity": 23.5, "electronic permittivity": 6.05, "refractive index": 2.46, "birefringence": 0.0}, "vCPU_hours": 5.3, "longest_run": "Our DFT code, B3LYP DFPT Γ-point phonons with their ground state (14 atoms, 3×3×3 k-mesh, spin-polarised): 11 min on 16 vCPUs (Intel Xeon)"}, {"method": "HSE06", "program": "our DFT code", "structure_from": "r²SCAN+U", "calculation": "the dielectric response", "magnetic_order_of_its_ground_state": "ferrimagnetic", "qualified_as": {"electronic permittivity": "on the structure from r²SCAN+U", "refractive index": "on the structure from r²SCAN+U, of the electrons alone, at long wavelengths", "birefringence": "on the structure from r²SCAN+U, of the electrons alone, at long wavelengths; in size"}, "values": {"electronic permittivity": 5.33, "refractive index": 2.31, "birefringence": 0.0}, "vCPU_hours": 4.7, "longest_run": "Our DFT code, HSE06 DFPT permittivity and Born charges with their ground state (14 atoms, 4×4×4 k-mesh, 6×6×6 k-mesh for the field's response in a reduced basis, 2×2×2 k-mesh for the exact exchange in that response, spin-polarised): 8.0 min on 32 vCPUs (Intel Xeon)", "time_is_shared_with": ["r²SCAN+U, with HSE06's ε∞"]}, {"method": "HSE06", "program": "our DFT code", "structure_from": "HSE06", "calculation": "the dielectric response", "magnetic_order_of_its_ground_state": "ferrimagnetic", "qualified_as": {"refractive index": "of the electrons alone, at long wavelengths", "birefringence": "of the electrons alone, at long wavelengths; in size"}, "values": {"static permittivity": 18.0, "electronic permittivity": 5.31, "refractive index": 2.3, "birefringence": 0.0}, "vCPU_hours": 9.0, "longest_run": "Our DFT code, HSE06 DFPT permittivity and Born charges with their ground state (14 atoms, 4×4×4 k-mesh, 6×6×6 k-mesh for the field's response in a reduced basis, 2×2×2 k-mesh for the exact exchange in that response, spin-polarised): 11 min on 32 vCPUs (Intel Xeon)"}, {"method": "HSE06+D3", "program": "our DFT code", "structure_from": "HSE06+D3", "calculation": "the dielectric response", "magnetic_order_of_its_ground_state": "ferrimagnetic", "qualified_as": {"refractive index": "of the electrons alone, at long wavelengths", "birefringence": "of the electrons alone, at long wavelengths; in size"}, "caution": "Some of these results are doubtful; see the notes after them.", "values": {"static permittivity": 17.1, "electronic permittivity": 5.38, "refractive index": 2.32, "birefringence": 0.0}, "vCPU_hours": 8.2, "longest_run": "Our DFT code, HSE06 DFPT permittivity and Born charges with their ground state (14 atoms, 4×4×4 k-mesh, 6×6×6 k-mesh for the field's response in a reduced basis, 2×2×2 k-mesh for the exact exchange in that response, spin-polarised): 11 min on 32 vCPUs (Intel Xeon)", "notes_on_the_results": {"notes": ["D3's coefficients change steeply with this crystal's size, which may have given it a false cell, energy, modulus or magnetic order."]}}, {"method": "HSEsol", "program": "our DFT code", "structure_from": "HSEsol", "calculation": "the dielectric response", "magnetic_order_of_its_ground_state": "ferrimagnetic", "qualified_as": {"refractive index": "of the electrons alone, at long wavelengths", "birefringence": "of the electrons alone, at long wavelengths; in size"}, "values": {"static permittivity": 17.6, "electronic permittivity": 5.52, "refractive index": 2.35, "birefringence": 0.0}, "vCPU_hours": 12, "longest_run": "Our DFT code, HSEsol DFPT permittivity and Born charges with their ground state (14 atoms, 4×4×4 k-mesh, 6×6×6 k-mesh for the field's response in a reduced basis, 2×2×2 k-mesh for the exact exchange in that response, spin-polarised): 19 min on 32 vCPUs (Intel Xeon)"}, {"method": "PBE0", "program": "our DFT code", "structure_from": "PBE0", "calculation": "the dielectric response", "magnetic_order_of_its_ground_state": "ferrimagnetic", "qualified_as": {"refractive index": "of the electrons alone, at long wavelengths", "birefringence": "of the electrons alone, at long wavelengths; in size"}, "values": {"static permittivity": 18.2, "electronic permittivity": 5.24, "refractive index": 2.29, "birefringence": 0.0}, "vCPU_hours": 4.0, "longest_run": "Our DFT code, PBE0 DFPT Γ-point phonons with their ground state (14 atoms, 3×3×3 k-mesh, spin-polarised): 9.3 min on 16 vCPUs (Intel Xeon)"}, {"method": "r²SCAN+U with independent particles and HSE06's gap", "program": "our DFT code", "structure_from": "r²SCAN+U", "calculation": "an absorption spectrum", "magnetic_order_of_its_ground_state": "ferrimagnetic", "qualified_as": {"refractive index": "at long wavelengths", "birefringence": "at long wavelengths; in size"}, "values": {"electronic permittivity": 5.35, "refractive index": 2.31, "birefringence": 0.0}, "vCPU_hours": 0.64, "longest_run": "Our DFT code, r²SCAN+U single point with independent-particle optics (14 atoms, 6×6×6 k-mesh, 67 empty bands, spin-polarised): 4.9 min on 4 vCPUs (Intel Xeon)"}]}, "without_a_value": [{"methods": ["the dielectric response, on r²SCANh in our DFT code"], "why": "It ran, and gave no value of this that we count. Its report says: A magnet's response isn't set up here in r²SCANh, and r²SCAN gave no gap of 0.3 eV or more."}, {"methods": ["the dielectric response, on r²SCAN0 in our DFT code"], "why": "It ran, and gave no value of this that we count. Its report says: A magnet's response isn't set up here in r²SCAN0, and r²SCAN gave no gap of 0.3 eV or more."}, {"methods": ["the dielectric response, on LDA in our DFT code"], "why": "Our set-up doesn't run it: A permittivity needs an insulator, and this crystal has no gap, or almost none. That goes by its ground state in LDA, and not by the real crystal."}, {"methods": ["the dielectric response, on PBEsol in our DFT code"], "why": "Our set-up doesn't run it: A permittivity needs an insulator, and this crystal has no gap, or almost none. That goes by its ground state in PBEsol, and not by the real crystal."}, {"methods": ["the dielectric response, on RPBE in our DFT code"], "why": "Our set-up doesn't run it: A permittivity needs an insulator, and this crystal has no gap, or almost none. That goes by its ground state in RPBE, and not by the real crystal."}, {"methods": ["the dielectric response, on revPBE in our DFT code"], "why": "Our set-up doesn't run it: A permittivity needs an insulator, and this crystal has no gap, or almost none. That goes by its ground state in revPBE, and not by the real crystal."}, {"methods": ["the dielectric response, on BLYP in our DFT code"], "why": "Our set-up doesn't run it: A permittivity needs an insulator, and this crystal has no gap, or almost none. That goes by its ground state in BLYP, and not by the real crystal."}, {"methods": ["the dielectric response, on revPBE+D3 in our DFT code"], "why": "Our set-up doesn't run it: A permittivity needs an insulator, and this crystal has no gap, or almost none. That goes by its ground state in revPBE+D3, and not by the real crystal."}, {"methods": ["the dielectric response, on r²SCAN in our DFT code"], "why": "Our set-up doesn't run it: A permittivity needs an insulator, and this crystal has no gap, or almost none. That goes by its ground state in r²SCAN, and not by the real crystal."}, {"methods": ["the dielectric response, on r²SCAN+rVV10 in our DFT code"], "why": "Our set-up doesn't run it: A permittivity needs an insulator, and this crystal has no gap, or almost none. That goes by its ground state in r²SCAN+rVV10, and not by the real crystal."}, {"methods": ["the dielectric response, on r²SCAN+D3 in our DFT code"], "why": "Our set-up doesn't run it: A permittivity needs an insulator, and this crystal has no gap, or almost none. That goes by its ground state in r²SCAN+D3, and not by the real crystal."}, {"methods": ["the dielectric response, on r²SCAN+D4 in our DFT code"], "why": "Our set-up doesn't run it: A permittivity needs an insulator, and this crystal has no gap, or almost none. That goes by its ground state in r²SCAN+D4, and not by the real crystal."}, {"methods": ["the dielectric response, on PBE in our DFT code"], "why": "Our set-up doesn't run it: A permittivity needs an insulator, and this crystal has no gap, or almost none. That goes by its ground state in PBE, and not by the real crystal."}, {"methods": ["the dielectric response, on PBE+D3 in our DFT code"], "why": "Our set-up doesn't run it: A permittivity needs an insulator, and this crystal has no gap, or almost none. That goes by its ground state in PBE+D3, and not by the real crystal."}]}